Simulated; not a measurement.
{"formula": "ZnPaBr6", "space_group": "C2/m", "property": "relaxed structure and formation energy", "method": {"name": "r²SCAN+rVV10", "program": "dft", "known_error": "On compounds of Pa to Cm in our tests, with or without rVV10, it missed over 50 measured formation enthalpies by 0.07 to 0.08 eV per atom and 147 volumes by 2.2% on average. Its competing phases and elements may have used any of our builds. Put on one zero, their energies agreed within 0.13 meV per atom in nine of ten, but about one magnetic run in fifty ended in another state."}, "notes": ["A learned potential took the relaxation's first steps, and DFT finished it. No distortion of lower symmetry was looked for, except any that an order of spins or orbitals brings, so the crystal may be unstable against one.", "The values with spin–orbit coupling rest on a further run, with no atom moved and the spins started along c. All the others leave it out. With Pa to Cm we haven't tested the coupling's effect on the formation energy against measurement, and it can differ much between functionals and between programs.", "The hull is built from a list of measured and predicted phases of these elements, in the same method. Most of those were relaxed by a learned potential and then loosely by DFT, which in a few left the potential's cell as it was.", "In our tests the cohesive energies of Th to Cm missed by up to 1 eV per atom.", "A label such as Br1 counts that element's sites, in the structure's order.", "Our list of phases has no other structure of this formula, so none was compared.", "Few compounds of Pa have been made, so a missing competing phase is likelier than usual.", "A partly filled 5f shell has several states in r²SCAN, and a calculation can end in one that is up to 0.1 eV per atom above the lowest, with another gap and another ranking of the magnetic orders.", "The moments on protactinium are the spins alone, without the orbital moment, which opposes the spin and is usually as large or larger. The real moments on protactinium, and their order, may be quite different, or they may vanish.", "Protactinium has no stable isotope, so this crystal is radioactive.", "With spin–orbit coupling a gap in r²SCAN+rVV10 is usually too narrow, so it needn't be nearer the real one than the gap without.", "r²SCAN+rVV10 can choose the wrong magnetic order, or give one to a crystal that really has none."], "caution": "Some of these results are doubtful; see the notes after them.", "values": {"formation_energy_eV_per_atom": -1.363, "energy_above_hull_meV_per_atom": 71, "cohesive_energy_eV_per_atom": 3.54, "band_gap_eV": 0.95, "gap_is_direct": true, "least_direct_gap_eV": 0.95, "density_g_per_cm3": 5.2, "volume_Å3_per_atom": 30.98, "magnetic_order": "ferromagnetic", "kind_of_order_is_decided_in_this_method": false, "net_moment_μB_per_formula_unit": 1.0, "formation_energy_with_spin_orbit_eV_per_atom": -1.358, "band_gap_with_spin_orbit_eV": 0.81, "dimensions_of_bonding": 2, "is_polar": false, "nearest_neighbours_Å": {"Zn–Br": 2.6, "Pa–Br": 2.76}, "neighbours": {"Zn": "6 Br (4 at 2.60 and 2 at 2.70 Å) [ZnBr₆ octahedron]", "Pa": "6 Br (2 at 2.76 and 4 at 2.82 Å) [PaBr₆ octahedron, angles 84 to 96°]", "Br1": "1 Zn at 2.70 Å and 1 Pa at 2.76 Å", "Br2": "1 Zn at 2.60 Å and 1 Pa at 2.82 Å"}, "shortest_distances_of_other_pairs_Å": {"Zn–Pa": 3.89}, "lowest_mixture_of_other_formulas": [{"formula": "PaBr4", "space_group": "I4_1/a", "share_of_atoms": 0.625, "formation_energy_eV_per_atom": -1.688, "structure_is_by_analogy": true}, {"formula": "ZnBr2", "space_group": "I4_1/acd", "share_of_atoms": 0.375, "formation_energy_eV_per_atom": -1.011, "structure_is_from": "the Materials Project"}], "energy_above_that_mixture_meV_per_atom": 71}, "structure": {"cell": {"a": 6.713, "b": 11.644, "c": 6.708, "beta": 109.05}, "sites": [["Zn", "2a", 0, 0, 0], ["Pa", "2d", 0, 0.5, 0.5], ["Br", "4i", 0.2505, 0, 0.7563], ["Br", "8j", 0.2265, 0.1614, 0.2331]], "relaxed_in": "r²SCAN+rVV10", "before_relaxation": {"source": "a calculated one from the Alexandria database", "space_group": "C2/m", "cell": {"a": 6.833, "b": 13.379, "c": 6.828, "beta": 109.51}, "sites": [["Zn", "2a", 0, 0, 0], ["Pa", "2d", 0, 0.5, 0.5], ["Br", "4i", 0.2538, 0, 0.7491], ["Br", "8j", 0.2284, 0.1412, 0.2308]]}}, "notes_on_the_results": {"notes": ["Another state ties with parallel spins, which are shown by convention.", "The lowest orders that were compared lie within 1 meV per magnetic atom of each other, so in this method the crystal would order only below about 10 K, if at all, unless other pairs of spins couple more strongly.", "Through its 6 Br, Zn shares edges with 2 Pa, and corners with 2 Pa. Through its 6 Br, Pa shares edges with 2 Zn, and corners with 2 Zn.", "The strongest bonds, judged by their lengths, form layers, and the shortest contact between those is Br–Br at 3.84 Å.", "The formation energy is relative to hcp Zn, tetragonal Pa and solid Br₂.", "The PaBr₄ in the mixture lies 4 meV per atom below a measured form, which is in space group I4_1/amd (COD 1527192).", "The magnetic order is undecided, since the lowest states are too close to rank with confidence.", "The gap depends on the order: in r²SCAN+rVV10 and on the same k-points, another state, with opposed spins and no net moment, has a gap that is 0.10 eV wider.", "The band gap is direct, at a point near k = (0.27, 0, −0.23). Both edges of the gap belong to the majority spin. The valence bands are as high at Γ, to within 0.01 eV. r²SCAN puts the filled 5f levels of protactinium too high and the empty ones too low, so the real gap may be much wider than r²SCAN's, as it was by 1.5 to 2 eV in our tests of three dioxides. Here k is in the reciprocal axes of the conventional cell."]}, "run_times": {"relaxation_and_ground_state": ["The learned potential PET-MAD, first guess at the structure, which DFT may not use (8 atoms): 14 s on 4 vCPUs (AMD EPYC).", "r²SCAN+rVV10 single point, 4 runs (8 atoms): from 5 s (60 k-points, light settings) to 8 s (4×4×4 k-mesh, spin-polarised, light settings) on 4 vCPUs (AMD EPYC), summing to 29 s.", "r²SCAN+rVV10 single point, 12 runs (spin-polarised): from 4 s (16 atoms, 30 k-points, light settings) to 8 s (16 atoms, 48 k-points, light settings) on 16 vCPUs (AMD EPYC), summing to 65 s.", "r²SCAN+rVV10 relaxation, 5 runs (spin-polarised): from 5 s (8 atoms, 80 k-points, 2 steps) to 14 s (16 atoms, 96 k-points, 2 steps) on 16 vCPUs (AMD EPYC), summing to 47 s.", "r²SCAN+rVV10 single point with band energies, 3 runs (8 atoms, spin-polarised): from 5 s (60 k-points, bands at 18 k-points) to 9 s (192 k-points, bands at 152 k-points) on 16 vCPUs (AMD EPYC), summing to 21 s.", "r²SCAN+rVV10+SOC single point with band energies, 2 runs (8 atoms, 60 k-points): 8 s (bands at 18 k-points) and 9 s (with a search for the band edges over many further k-points) on 16 vCPUs (AMD EPYC).", "Together these used 43 vCPU-minutes."]}}